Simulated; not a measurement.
{"formula": "LaCoIn", "space_group": "C2/m", "property": "orbital make-up of the electronic states", "method": {"name": "r²SCAN, with Löwdin's projections of the states", "program": "our DFT code", "known_error": "In our tests on 61 crystals, our DFT code and VASP agreed within 0.05 eV on a centre and 1 point on a share nine times in ten, but another choice of orbitals often changes a share by 10 to 60% of itself, and typically moves a centre by 0.1 eV, or by 0.3 for an early metal's d and 0.7 for a metal's p."}, "notes": ["Our DFT code projects the states on free atoms' orbitals, made orthogonal by Löwdin's method, and our own script averages over energy, so counts and shares are approximate.", "A shell's centre is the mean energy of the middle 80% of its filled states, over all its element's atoms, and its marks are the means around their 10% and 90% points. Its count includes its share of the bonds, so a formally empty shell has one too.", "Energies are from the Fermi level, and states are counted down to −12 eV, or −17 for La 5d, In 5s and In 5p. A shell may have gaps between its marks, so its centre is a mean and needn't be a level. Weight in a distant band can pull a mark far out, and the centre too.", "Densities of states are of both spins, and are converged to about 5%, except beside narrow peaks and in dips. Those at the Fermi level are averaged over about 0.1 eV, so beside a steep edge they take in its tail.", "The rest of the states lies in shells that aren't named, such as most elements' outer s, or in no orbital, as between the atoms. Most metals' empty p shells aren't projected on, so their neighbours' counts and shares take in part of that weight.", "The d shell of La is wide enough to take in part of the neighbours' states, so its weight in the filled states and at the Fermi level can be too high.", "The f shell of La is empty in the free atom, so its count is mixed in from other states, and its weight in the filled states and at the Fermi level depends much on the projection.", "These states are calculated without spin–orbit coupling, which would split In 5p.", "The remaining notes are on the crystal's structure and ground state.", "r²SCAN puts the magnetic metals Cr, Fe and Co too low in energy beside many of their compounds, so one that has been made can seem unstable, most of all where that element is among its competing phases.", "r²SCAN can give a metal moments that are too large, or that the real one lacks, and can choose the wrong order."], "structure": {"cell": {"a": 11.979, "b": 4.566, "c": 5.059, "beta": 101.81}, "sites": [["La", "4i", 0.1324, 0, 0.3103], ["Co", "4i", 0.2037, 0, 0.9071], ["In", "4i", 0.4159, 0, 0.2056]], "relaxed_in": "r²SCAN", "starting_structure": "a calculated one from the Alexandria database"}, "values": {"filled_shells": {"La 5d": {"electrons_per_atom": 2.3, "centre_eV": -2.23, "lower_mark_eV": -5.4, "upper_mark_eV": -0.6}, "La 4f": {"electrons_per_atom": 0.3, "centre_eV": -1.38, "lower_mark_eV": -2.8, "upper_mark_eV": -0.3}, "Co 3d": {"electrons_per_atom": 7.9, "centre_eV": -1.7, "lower_mark_eV": -2.8, "upper_mark_eV": -0.6}, "In 5s": {"electrons_per_atom": 1.1, "centre_eV": -5.88, "lower_mark_eV": -7.1, "upper_mark_eV": -2.9}, "In 5p": {"electrons_per_atom": 2.2, "centre_eV": -2.12, "lower_mark_eV": -5.0, "upper_mark_eV": -0.5}}, "states_at_the_fermi_level_per_eV_per_atom": 0.5, "mean_states_per_eV_per_atom_in_ranges_from_the_fermi_level": {"−1.5 to 0 eV": 1.16, "−0.3 to 0 eV": 0.61, "0 to 0.3 eV": 0.44, "0 to 1.5 eV": 0.7}, "shares_at_the_fermi_level_percent": {"Co 3d": 51, "In 5p": 21, "La 5d": 18, "La 4f": 3, "In 5s": 1, "the rest": 6}, "states_at_the_fermi_level_per_eV_per_atom_of_its_element": {"La 5d": 0.28, "La 4f": 0.052, "Co 3d": 0.76, "In 5s": 0.017, "In 5p": 0.31}}, "ground_state": {"method": "r²SCAN", "program": "our DFT code", "energy_above_hull_meV_per_atom": 111, "magnetic_order": "antiferromagnetic"}, "notes_on_the_results": {"notes": ["Within 1.5 eV of the Fermi level the density of states, per eV and atom and averaged over about 0.1 eV, is highest (1.77) at −1.45 eV. It stays above half of that from −2.78 to −0.38 eV, which reaches beyond those 1.5 eV. Within 1.5 eV of the Fermi level it is lowest (0.39) at +0.25 eV."]}, "run_times": {"this_property": ["Our DFT code, r²SCAN single point with density of states (12 atoms, 8×8×8 k-mesh, 16×16×16 k-mesh for the density of states, spin-polarised): 4.6 min on 16 vCPUs (AMD EPYC)."]}}